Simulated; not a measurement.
{"formula": "CsNa(BH4)2", "space_group": "R-3m", "property": "refractive index and optical absorption", "method": {"name": "r²SCAN by independent particles, moved to HSE06's gap, without excitons, local fields, phonons or spin–orbit coupling", "program": "dft", "known_error": "In our tests on 54 crystals with direct gaps over 1.2 eV, it missed the refractive index measured below the gap by 3% on average, while Abbe numbers were about a quarter too high, and absorption near the edge was often only half the measured."}, "notes": ["The onsets share the error of HSE06's gap. In our tests on 19 crystals other than halides to which it gave over 6 eV, HSE06 missed the measured gap, mostly an edge of absorption, by 0.65 eV on average, and was usually too narrow.", "Coordinates of k are in the reciprocal axes of the conventional cell.", "The remaining notes are on the crystal's structure and ground state.", "The gap in r²SCAN is typically 20 to 30% too narrow, by our tests."], "values": {"refractive_index_at_long_wavelengths": 1.57, "electronic_permittivity": 2.45, "refractive_index_at_589_nm": 1.58, "birefringence_at_long_wavelengths": 0.001, "birefringence_at_589_nm": 0.001, "abbe_number": 48, "onset_of_direct_absorption_at_1_per_μm_eV": 7.06, "onset_above_band_gap_eV": 0.29, "onset_of_direct_absorption_at_10_per_μm_eV": 7.19, "direct_absorption_at_589_nm_per_μm": 0, "efficiency_of_an_ideal_solar_cell_0.5_μm_thick_by_direct_absorption_percent": 0.0}, "structure": {"cell": {"a": 4.788, "c": 21.911}, "sites": [["Cs", "3a", 0, 0, 0], ["Na", "3b", 0, 0, 0.5], ["B", "6c", 0, 0, 0.2283], ["H", "6c", 0, 0, 0.1728], ["H", "18h", 0.1388, 0.8612, 0.2478]], "relaxed_in": "r²SCAN", "starting_structure": "a calculated one, made by putting other elements into a structure from the Materials Project or the Crystallography Open Database and relaxing it with the learned potential PET-OMat"}, "ground_state": {"method": "r²SCAN", "program": "dft", "energy_above_hull_meV_per_atom": 8, "magnetic_order": "none"}, "notes_on_the_results": {"notes": ["Every transition is moved up by 0.81 eV, which makes the least direct gap 7.01 eV, as in HSE06. The band gap in HSE06 is 6.77 eV, and without phonons nothing is absorbed between the two.", "The transition across r²SCAN's least direct gap, at a point near k = (0.05, 0.05, 1.5), is weak: its Kane energy 2|p|²/m is 0.05 eV, as a mean over polarisations (0.07 across c and 0.00 along c). The first transition at that point whose mean Kane energy is 1 eV or more lies 0.75 eV higher.", "The polarisations' onsets lie close together: their spread, from where one reaches 1 per μm to where all do, is 0.07 eV.", "Up to 14 eV, the mean ε₂, smoothed by 0.1 eV, has peaks of 2.5 at 8.4 eV, 4.8 at 10.5 eV and 2.7 at 13.1 eV."]}, "run_times": {"this_property": ["HSE06 single point with band energies (12 atoms, 32 k-points, bands at 3 k-points): 7 s on 16 vCPUs (AMD EPYC).", "r²SCAN single point with independent-particle optics (12 atoms, 108 k-points, 52 bands, k·p interpolation between the k-points): 21 s on 4 vCPUs (Intel Xeon).", "r²SCAN single point with independent-particle optics (12 atoms, 108 k-points, 1 k-point for the optics, 24 empty bands): 8 s on 4 vCPUs (Intel Xeon).", "Together these used 3.8 vCPU-minutes."]}}